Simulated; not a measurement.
{"formula": "CaNi2O4", "space_group": "P-1", "property": "magnetic ground state among collinear orders", "method": {"name": "r²SCAN+U (U = 2.4 eV on Ni)", "program": "dft", "known_error": "On oxides and halides with a U in our tests, it told rightly whether a magnet has a net moment or is an antiferromagnet in 158 of 184, missed measured ordered moments by 0.3 μB on average, and gave an order to 10 of 11 that really have none. Its competing phases and elements may have used any of our builds. Put on one zero, their energies agreed within 0.13 meV per atom in nine of ten, but about one magnetic run in fifty ended in another state."}, "notes": ["The moments are spins alone, and a site's is that within a sphere whose radius is about 0.4 of its atom's shortest bond.", "A label such as O1 counts that element's sites, in the structure's order.", "In our tests on oxides, the gap in r²SCAN with a U missed measured ones by 0.5 eV on average, and was about as often too wide as too narrow.", "With a U, an order of the d orbitals can distort a crystal far more than it really does."], "caution": "Some of these results are doubtful; see the notes after them.", "values": {"magnetic_order": "antiferromagnetic", "kind_of_order_is_decided_in_this_method": true, "net_moment_μB_per_formula_unit": 0.0, "site_moments_μB": {"Ni": [0.97, -0.97], "O1": [0.19, -0.19], "O2": [0.12, -0.12]}, "list_of_orders_from_another_structure_or_filling": [{"order": "spins opposed in all of the Ni–Ni pairs at 2.82 Å, all at 2.90 Å and all at 5.49 Å", "energy_meV_per_magnetic_atom": -2.5}, {"order": "spins opposed in all of the Ni–Ni pairs at 2.82 Å, all at 2.90 Å and none at 5.49 Å", "energy_meV_per_magnetic_atom": -2.5}, {"order": "the ground state's order (spins opposed in half of the Ni–Ni pairs at 2.82 Å, half at 2.90 Å and all at 5.49 Å)", "energy_meV_per_magnetic_atom": -2.3}, {"order": "spins opposed in half of the Ni–Ni pairs at 2.82 Å, half at 2.90 Å and none at 5.49 Å", "energy_meV_per_magnetic_atom": -2.3}, {"order": "parallel spins", "energy_meV_per_magnetic_atom": 0}]}, "structure": {"cell": {"a": 3.089, "b": 4.858, "c": 5.517, "alpha": 97.78, "beta": 103.22, "gamma": 94.36}, "sites": [["Ca", "1a", 0, 0, 0], ["Ni", "2i", 0.2543, 0.7446, 0.4971], ["O", "2i", 0.1281, 0.3865, 0.3118], ["O", "2i", 0.3793, 0.0999, 0.7013]], "relaxed_in": "r²SCAN+U (U = 2.4 eV on Ni)", "starting_structure": "a calculated one from the Alexandria database"}, "ground_state": {"method": "r²SCAN+U", "program": "dft", "energy_above_hull_meV_per_atom": 52}, "notes_on_the_results": {"notes": ["By their coarse meshes of k-points, the list's energies can be several meV off.", "The runs in the list of orders had another structure, spin state or filling of the orbitals than the ground state, so their energies don't measure the coupling of its spins.", "The crystal's relaxation began in space group C2/m with 7 atoms in the primitive cell, and didn't keep that symmetry.", "Another structure of this formula, one from the Materials Project in space group Pnma, lies 42 meV per atom below the crystal.", "Spins are parallel out to 2.80 Å, and opposed in all of the Ni–Ni pairs at 2.92 Å and in all at 3.04 Å. The spins form alternating (−1 1 1) layers, 2.5 Å apart.", "This is the lowest state found from 13 collinear starts. The list's distances and energies, per Ni, are from rougher runs with fewer k-points, on the structure to which parallel spins first relaxed. With the two compared states relaxed and with the full k-points, this state lies 5.2 meV per Ni below parallel spins. The order that is lowest in the list ends 7.0 meV per Ni above this one. The list leaves out further states, from +0.3 up. In the list, the state at 0 is a metal.", "Parallel spins gain 61 meV per Ni by a distortion that changes the crystal's symmetry, to which an opposed order led, and the comparison allows for that.", "The electrons with a U may settle in several states, and this is the lowest that a search found in this cell. The orbitals with a U have less symmetry than the starting structure, and the atoms were free to follow."]}}